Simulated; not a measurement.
{"series": "Fluorite oxides, in a cell of 32 formula units, as a (011) film at -3% strain", "what_changes": "the host", "about": "These values are gathered from the members' own records, and the series may have further members that aren't given here. A pair of members is compared in the methods that have both. The methods disagree on it if two put it in opposite orders, each by more than any stated margin, and it's otherwise too close to tell if one is within that margin. Signs are counted likewise. A percentage is null where the mean size is within the margin. Agreement between methods doesn't show that they're right.", "quantities": [{"quantity": "the monoclinic (P2₁/c) phase's energy over that of the polar phase in the film's named orientation, in meV per formula unit", "methods_and_checks": ["DFT, from structures that the learned potential PET-MAD proposed. Each semilocal functional has its own relaxations, and any other method is a single point on those of r²SCAN+rVV10. A film is a bulk cell, strained from its own composition's stress-free polar phase. This phase takes its lowest orientation on that plane in r²SCAN+rVV10, while the polar one that it's set against isn't turned. The other methods mostly keep that orientation, which needn't be their lowest. The nearest checks against measurements follow, for r²SCAN+rVV10. The tetragonal phase's energy over the monoclinic's at 0 K, against the heats of that change in hot HfO2 and ZrO2: 28% too high on 2 values (mark 30%); the change is 98% off. This missed our marks. Whether the dopants with which one lab found a high remanent polarisation (Y, La, Sr, Ba, Nd, Sm and Er) favour polar over monoclinic HfO2, at 6.25%, more than those with a low one (Al, Ga, In, Mg, Co and Ni): 42 of 42 pairs go the right way. This met our marks. The order within either group wasn't tested. Which way HfO2's phases move with more Y, Sr, Ba, Mg or Ce, against experiment: 5 of 6 go the right way. This met our marks. The wrong one is Mg's."], "members": [{"member": "Hf0.5Zr0.5O2", "r²SCAN+rVV10": -88.6, "r²SCAN": -106.0, "PBEsol": -98.6, "LDA": -84.6, "HSE06": -127.4}, {"member": "HfO2", "r²SCAN+rVV10": -97.0, "r²SCAN": -115.7, "PBEsol": -106.5, "LDA": -93.7, "HSE06": -144.2}, {"member": "ZrO2", "r²SCAN+rVV10": -84.4, "r²SCAN": -100.9, "PBEsol": -94.4, "LDA": -80.2, "HSE06": -114.7}], "agreement": {"margin": 2.0, "all methods": {"on_each_member's_sign": {"agree": 3, "disagree": 0}, "on_each_pair's_order": {"agree": 3, "disagree": 0}}, "r²SCAN against r²SCAN+rVV10": {"on_each_member's_sign": {"agree": 3, "disagree": 0}, "on_each_pair's_order": {"agree": 3, "disagree": 0}, "mean_difference": -17.5, "mean_absolute_difference_as_percent_of_the_mean_size": 19.5, "mean_absolute_difference_in_changes_between_members_as_percent_of_their_mean_size": 17.5}, "PBEsol against r²SCAN+rVV10": {"on_each_member's_sign": {"agree": 3, "disagree": 0}, "on_each_pair's_order": {"agree": 3, "disagree": 0}, "mean_difference": -9.83, "mean_absolute_difference_as_percent_of_the_mean_size": 10.9, "mean_absolute_difference_in_changes_between_members_as_percent_of_their_mean_size": 4.0}, "LDA against r²SCAN+rVV10": {"on_each_member's_sign": {"agree": 3, "disagree": 0}, "on_each_pair's_order": {"agree": 3, "disagree": 0}, "mean_difference": 3.83, "mean_absolute_difference_as_percent_of_the_mean_size": 4.3, "mean_absolute_difference_in_changes_between_members_as_percent_of_their_mean_size": 7.1}, "HSE06 against r²SCAN+rVV10": {"on_each_member's_sign": {"agree": 3, "disagree": 0}, "on_each_pair's_order": {"agree": 3, "disagree": 0}, "mean_difference": -38.8, "mean_absolute_difference_as_percent_of_the_mean_size": 43.1, "mean_absolute_difference_in_changes_between_members_as_percent_of_their_mean_size": 134.1}}}, {"quantity": "the tetragonal (P4₂/nmc) phase's energy over that of the polar phase in the film's named orientation, in meV per formula unit", "methods_and_checks": ["DFT, from structures that the learned potential PET-MAD proposed. Each semilocal functional has its own relaxations, and any other method is a single point on those of r²SCAN+rVV10. A film is a bulk cell, strained from its own composition's stress-free polar phase. This phase takes its lowest orientation on that plane in r²SCAN+rVV10, while the polar one that it's set against isn't turned. The other methods mostly keep that orientation, which needn't be their lowest. The nearest checks against measurements follow, for r²SCAN+rVV10. The tetragonal phase's energy over the monoclinic's at 0 K, against the heats of that change in hot HfO2 and ZrO2: 28% too high on 2 values (mark 30%); the change is 98% off. This missed our marks. Whether the dopants with which one lab found a high remanent polarisation (Y, La, Sr, Ba, Nd, Sm and Er) favour polar over monoclinic HfO2, at 6.25%, more than those with a low one (Al, Ga, In, Mg, Co and Ni): 42 of 42 pairs go the right way. This met our marks. The order within either group wasn't tested. Which way HfO2's phases move with more Y, Sr, Ba, Mg or Ce, against experiment: 5 of 6 go the right way. This met our marks. The wrong one is Mg's."], "members": [{"member": "Hf0.5Zr0.5O2", "note": "Its own record lists a doubt. The cell that is listed as tetragonal is so only on average. It has distorted with the cell's own period, and only 0% of the Hf and Zr that could have eight bonds keep them. An undistorted tetragonal phase would lie higher.", "r²SCAN+rVV10": -38.6, "r²SCAN": -54.8, "PBEsol": -51.8, "LDA": -36.2, "HSE06": -73.8}, {"member": "HfO2", "note": "Its own record lists a doubt. The cell that is listed as tetragonal is so only on average. It has distorted with the cell's own period, and only 0% of the Hf and Zr that could have eight bonds keep them. An undistorted tetragonal phase would lie higher. In PBEsol, the tetragonal phase distorted past our own limits for counting it as that phase.", "r²SCAN+rVV10": -38.8, "r²SCAN": -56.8, "LDA": -37.6, "HSE06": -83.4}, {"member": "ZrO2", "note": "Its own record lists a doubt. In r²SCAN, the tetragonal phase distorted past our own limits for counting it as that phase.", "r²SCAN+rVV10": -18.8, "PBEsol": -18.9, "LDA": -33.8, "HSE06": -16.0}], "agreement": {"margin": 2.0, "all methods": {"on_each_member's_sign": {"agree": 3, "disagree": 0}, "on_each_pair's_order": {"agree": 2, "disagree": 0, "too_close_to_tell": 1}}, "LDA against r²SCAN+rVV10": {"on_each_member's_sign": {"agree": 3, "disagree": 0}, "on_each_pair's_order": {"agree": 2, "disagree": 0, "too_close_to_tell": 1}, "mean_difference": -3.8, "mean_absolute_difference_as_percent_of_the_mean_size": 19.3, "mean_absolute_difference_in_changes_between_members_as_percent_of_their_mean_size": 87.0}, "HSE06 against r²SCAN+rVV10": {"on_each_member's_sign": {"agree": 3, "disagree": 0}, "on_each_pair's_order": {"agree": 2, "disagree": 0, "too_close_to_tell": 1}, "mean_difference": -25.7, "mean_absolute_difference_as_percent_of_the_mean_size": 85.9, "mean_absolute_difference_in_changes_between_members_as_percent_of_their_mean_size": 237.0}, "r²SCAN against r²SCAN+rVV10": {"on_each_member's_sign": {"agree": 2, "disagree": 0}, "on_each_pair's_order": {"agree": 0, "disagree": 0, "too_close_to_tell": 1}, "mean_difference": -17.1, "mean_absolute_difference_as_percent_of_the_mean_size": 44.2, "mean_absolute_difference_in_changes_between_members_as_percent_of_their_mean_size": null}, "PBEsol against r²SCAN+rVV10": {"on_each_member's_sign": {"agree": 2, "disagree": 0}, "on_each_pair's_order": {"agree": 1, "disagree": 0}, "mean_difference": -6.65, "mean_absolute_difference_as_percent_of_the_mean_size": 23.2, "mean_absolute_difference_in_changes_between_members_as_percent_of_their_mean_size": 66.2}}}, {"quantity": "the best-oriented polar phase's energy over that of the polar phase in the film's named orientation, in meV per formula unit", "methods_and_checks": ["DFT, from structures that the learned potential PET-MAD proposed. Each semilocal functional has its own relaxations, and any other method is a single point on those of r²SCAN+rVV10. A film is a bulk cell, strained from its own composition's stress-free polar phase. This phase takes its lowest orientation on that plane in r²SCAN+rVV10, while the polar one that it's set against isn't turned. The other methods mostly keep that orientation, which needn't be their lowest. The nearest checks against measurements follow, for r²SCAN+rVV10. The tetragonal phase's energy over the monoclinic's at 0 K, against the heats of that change in hot HfO2 and ZrO2: 28% too high on 2 values (mark 30%); the change is 98% off. This missed our marks. Whether the dopants with which one lab found a high remanent polarisation (Y, La, Sr, Ba, Nd, Sm and Er) favour polar over monoclinic HfO2, at 6.25%, more than those with a low one (Al, Ga, In, Mg, Co and Ni): 42 of 42 pairs go the right way. This met our marks. The order within either group wasn't tested. Which way HfO2's phases move with more Y, Sr, Ba, Mg or Ce, against experiment: 5 of 6 go the right way. This met our marks. The wrong one is Mg's."], "members": [{"member": "Hf0.5Zr0.5O2", "r²SCAN+rVV10": 0.0, "r²SCAN": 0.0, "PBEsol": 0.0, "LDA": 0.0, "HSE06": 0.0}, {"member": "HfO2", "r²SCAN+rVV10": 0.0, "r²SCAN": 0.0, "PBEsol": 0.0, "LDA": 0.0, "HSE06": 0.0}, {"member": "ZrO2", "r²SCAN+rVV10": 0.0, "r²SCAN": 0.0, "PBEsol": 0.0, "LDA": 0.0, "HSE06": 0.0}], "agreement": {"margin": 2.0, "all methods": {"on_each_member's_sign": {"agree": 0, "disagree": 0, "too_close_to_tell": 3}, "on_each_pair's_order": {"agree": 0, "disagree": 0, "too_close_to_tell": 3}}, "r²SCAN against r²SCAN+rVV10": {"on_each_member's_sign": {"agree": 0, "disagree": 0, "too_close_to_tell": 3}, "on_each_pair's_order": {"agree": 0, "disagree": 0, "too_close_to_tell": 3}, "mean_difference": 0.0, "mean_absolute_difference_as_percent_of_the_mean_size": null, "mean_absolute_difference_in_changes_between_members_as_percent_of_their_mean_size": null}, "PBEsol against r²SCAN+rVV10": {"on_each_member's_sign": {"agree": 0, "disagree": 0, "too_close_to_tell": 3}, "on_each_pair's_order": {"agree": 0, "disagree": 0, "too_close_to_tell": 3}, "mean_difference": 0.0, "mean_absolute_difference_as_percent_of_the_mean_size": null, "mean_absolute_difference_in_changes_between_members_as_percent_of_their_mean_size": null}, "LDA against r²SCAN+rVV10": {"on_each_member's_sign": {"agree": 0, "disagree": 0, "too_close_to_tell": 3}, "on_each_pair's_order": {"agree": 0, "disagree": 0, "too_close_to_tell": 3}, "mean_difference": 0.0, "mean_absolute_difference_as_percent_of_the_mean_size": null, "mean_absolute_difference_in_changes_between_members_as_percent_of_their_mean_size": null}, "HSE06 against r²SCAN+rVV10": {"on_each_member's_sign": {"agree": 0, "disagree": 0, "too_close_to_tell": 3}, "on_each_pair's_order": {"agree": 0, "disagree": 0, "too_close_to_tell": 3}, "mean_difference": 0.0, "mean_absolute_difference_as_percent_of_the_mean_size": null, "mean_absolute_difference_in_changes_between_members_as_percent_of_their_mean_size": null}}}, {"quantity": "the polar phase's gap, in eV", "methods_and_checks": ["DFT, from structures that the learned potential PET-MAD proposed. Each semilocal functional has its own relaxations, and any other method is a single point on those of r²SCAN+rVV10. A film is a bulk cell, strained from its own composition's stress-free polar phase. The gap counts a defect's level. The nearest checks against measurements follow. The HSE06 gap, against a film of Hf0.5Zr0.5O2: 6% too high on 1 value (mark 10%). This met our marks."], "members": [{"member": "Hf0.5Zr0.5O2", "r²SCAN+rVV10": 4.51, "r²SCAN": 4.51, "PBEsol": 3.95, "LDA": 3.96, "HSE06": 5.65}, {"member": "HfO2", "r²SCAN+rVV10": 4.9, "r²SCAN": 4.91, "PBEsol": 4.3, "LDA": 4.27, "HSE06": 6.07}, {"member": "ZrO2", "r²SCAN+rVV10": 4.44, "r²SCAN": 4.42, "PBEsol": 3.88, "LDA": 3.91, "HSE06": 5.56}], "agreement": {"margin": 0.03, "all methods": {"on_each_member's_sign": {"agree": 3, "disagree": 0}, "on_each_pair's_order": {"agree": 3, "disagree": 0}}, "r²SCAN against r²SCAN+rVV10": {"on_each_member's_sign": {"agree": 3, "disagree": 0}, "on_each_pair's_order": {"agree": 3, "disagree": 0}, "mean_difference": -0.00333, "mean_absolute_difference_as_percent_of_the_mean_size": 0.2, "mean_absolute_difference_in_changes_between_members_as_percent_of_their_mean_size": 6.5}, "PBEsol against r²SCAN+rVV10": {"on_each_member's_sign": {"agree": 3, "disagree": 0}, "on_each_pair's_order": {"agree": 3, "disagree": 0}, "mean_difference": -0.573, "mean_absolute_difference_as_percent_of_the_mean_size": 12.4, "mean_absolute_difference_in_changes_between_members_as_percent_of_their_mean_size": 8.7}, "LDA against r²SCAN+rVV10": {"on_each_member's_sign": {"agree": 3, "disagree": 0}, "on_each_pair's_order": {"agree": 3, "disagree": 0}, "mean_difference": -0.57, "mean_absolute_difference_as_percent_of_the_mean_size": 12.3, "mean_absolute_difference_in_changes_between_members_as_percent_of_their_mean_size": 21.7}, "HSE06 against r²SCAN+rVV10": {"on_each_member's_sign": {"agree": 3, "disagree": 0}, "on_each_pair's_order": {"agree": 3, "disagree": 0}, "mean_difference": 1.14, "mean_absolute_difference_as_percent_of_the_mean_size": 24.8, "mean_absolute_difference_in_changes_between_members_as_percent_of_their_mean_size": 10.9}}}, {"quantity": "the barrier to uniform reversal by the tetragonal structure, in meV per formula unit", "methods_and_checks": ["DFT, from structures that the learned potential PET-MAD proposed. Each semilocal functional has its own relaxations, and any other method is a single point on those of r²SCAN+rVV10. A film is a bulk cell, strained from its own composition's stress-free polar phase. A barrier is its top over the starting state, so it leaves out the larger climb from any lower structure on the way. Barriers have no measured values. The nearest checks against measurements follow, for r²SCAN+rVV10. The steepest slope of a uniform reversal's energy against its polarisation, on the route where it's least, against the coercive fields along c of (111) HfO2 films with Ce, Y or Zr: 7.7 times as large on 5 values (mark 50%). This missed our marks. Films switch by nuclei and moving walls."], "members": [{"member": "Hf0.5Zr0.5O2", "r²SCAN+rVV10": 52.7, "r²SCAN": 51.8, "PBEsol": 48.4, "LDA": 45.6, "HSE06": 45.9}, {"member": "HfO2", "r²SCAN+rVV10": 68.3, "r²SCAN": 67.6, "PBEsol": 62.1, "LDA": 59.9, "HSE06": 57.5}, {"member": "ZrO2", "r²SCAN+rVV10": 31.2, "r²SCAN": 29.7, "PBEsol": 28.5, "LDA": 24.2, "HSE06": 27.4}], "agreement": {"margin": 2.0, "all methods": {"on_each_member's_sign": {"agree": 3, "disagree": 0}, "on_each_pair's_order": {"agree": 3, "disagree": 0}}, "r²SCAN against r²SCAN+rVV10": {"on_each_member's_sign": {"agree": 3, "disagree": 0}, "on_each_pair's_order": {"agree": 3, "disagree": 0}, "mean_difference": -1.03, "mean_absolute_difference_as_percent_of_the_mean_size": 2.0, "mean_absolute_difference_in_changes_between_members_as_percent_of_their_mean_size": 2.2}, "PBEsol against r²SCAN+rVV10": {"on_each_member's_sign": {"agree": 3, "disagree": 0}, "on_each_pair's_order": {"agree": 3, "disagree": 0}, "mean_difference": -4.4, "mean_absolute_difference_as_percent_of_the_mean_size": 8.7, "mean_absolute_difference_in_changes_between_members_as_percent_of_their_mean_size": 9.4}, "LDA against r²SCAN+rVV10": {"on_each_member's_sign": {"agree": 3, "disagree": 0}, "on_each_pair's_order": {"agree": 3, "disagree": 0}, "mean_difference": -7.5, "mean_absolute_difference_as_percent_of_the_mean_size": 14.8, "mean_absolute_difference_in_changes_between_members_as_percent_of_their_mean_size": 3.8}, "HSE06 against r²SCAN+rVV10": {"on_each_member's_sign": {"agree": 3, "disagree": 0}, "on_each_pair's_order": {"agree": 3, "disagree": 0}, "mean_difference": -7.13, "mean_absolute_difference_as_percent_of_the_mean_size": 14.1, "mean_absolute_difference_in_changes_between_members_as_percent_of_their_mean_size": 18.9}}}, {"quantity": "the barrier to uniform reversal across the cation planes, in meV per formula unit", "methods_and_checks": ["DFT, from structures that the learned potential PET-MAD proposed. Each semilocal functional has its own relaxations, and any other method is a single point on those of r²SCAN+rVV10. A film is a bulk cell, strained from its own composition's stress-free polar phase. A barrier is its top over the starting state, so it leaves out the larger climb from any lower structure on the way. Barriers have no measured values. The nearest checks against measurements follow, for r²SCAN+rVV10. The steepest slope of a uniform reversal's energy against its polarisation, on the route where it's least, against the coercive fields along c of (111) HfO2 films with Ce, Y or Zr: 7.7 times as large on 5 values (mark 50%). This missed our marks. Films switch by nuclei and moving walls."], "members": [{"member": "Hf0.5Zr0.5O2", "note": "Its own record lists a doubt. In PBEsol the band across the cation planes turns sharply at its highest image, which thus wasn't climbing when the band ended. So that barrier is only that image's height, and may be no saddle's.", "r²SCAN+rVV10": 126.9, "r²SCAN": 140.9, "PBEsol": 130.5, "LDA": 125.7, "HSE06": 154.9}, {"member": "HfO2", "note": "Its own record lists a doubt. In r²SCAN the band across the cation planes settled on another way than in r²SCAN+rVV10, so its top (154.0 meV per formula unit) isn't counted as this route's barrier. In PBEsol the band across the cation planes settled on another way than in r²SCAN+rVV10, so its top (141.0 meV per formula unit) isn't counted as this route's barrier. In LDA the band across the cation planes settled on another way than in r²SCAN+rVV10, so its top (136.6 meV per formula unit) isn't counted as this route's barrier.", "r²SCAN+rVV10": 150.5, "HSE06": 176.0}, {"member": "ZrO2", "r²SCAN+rVV10": 113.0, "r²SCAN": 127.1, "PBEsol": 121.6, "LDA": 117.5, "HSE06": 147.8}], "agreement": {"margin": 2.0, "all methods": {"on_each_member's_sign": {"agree": 3, "disagree": 0}, "on_each_pair's_order": {"agree": 3, "disagree": 0}}, "HSE06 against r²SCAN+rVV10": {"on_each_member's_sign": {"agree": 3, "disagree": 0}, "on_each_pair's_order": {"agree": 3, "disagree": 0}, "mean_difference": 29.4, "mean_absolute_difference_as_percent_of_the_mean_size": 22.6, "mean_absolute_difference_in_changes_between_members_as_percent_of_their_mean_size": 24.8}, "r²SCAN against r²SCAN+rVV10": {"on_each_member's_sign": {"agree": 2, "disagree": 0}, "on_each_pair's_order": {"agree": 1, "disagree": 0}, "mean_difference": 14.0, "mean_absolute_difference_as_percent_of_the_mean_size": 11.7, "mean_absolute_difference_in_changes_between_members_as_percent_of_their_mean_size": 0.7}, "PBEsol against r²SCAN+rVV10": {"on_each_member's_sign": {"agree": 2, "disagree": 0}, "on_each_pair's_order": {"agree": 1, "disagree": 0}, "mean_difference": 6.1, "mean_absolute_difference_as_percent_of_the_mean_size": 5.1, "mean_absolute_difference_in_changes_between_members_as_percent_of_their_mean_size": 36.0}, "LDA against r²SCAN+rVV10": {"on_each_member's_sign": {"agree": 2, "disagree": 0}, "on_each_pair's_order": {"agree": 1, "disagree": 0}, "mean_difference": 1.65, "mean_absolute_difference_as_percent_of_the_mean_size": 2.4, "mean_absolute_difference_in_changes_between_members_as_percent_of_their_mean_size": 41.0}}}, {"quantity": "the barrier on the lowest free path found, in meV per formula unit", "methods_and_checks": ["DFT, from structures that the learned potential PET-MAD proposed. Each semilocal functional has its own relaxations, and any other method is a single point on those of r²SCAN+rVV10. A film is a bulk cell, strained from its own composition's stress-free polar phase. A barrier is its top over the starting state, so it leaves out the larger climb from any lower structure on the way. On a free path the rows of atoms needn't reverse in step, so its barrier depends on the cell's size. The main method is r²SCAN+rVV10. The other methods have only the saddle that is highest in the main one. Barriers have no measured values. The nearest checks against measurements follow, for r²SCAN+rVV10. The steepest slope of a uniform reversal's energy against its polarisation, on the route where it's least, against the coercive fields along c of (111) HfO2 films with Ce, Y or Zr: 7.7 times as large on 5 values (mark 50%). This missed our marks. Films switch by nuclei and moving walls."], "members": [{"member": "Hf0.5Zr0.5O2", "note": "Its own record lists a doubt. In r²SCAN no saddle was found near the free path's top, so it has no value there. In PET-MAD the free path passes through a structure 34 meV per formula unit below both polar states. The barrier that is given counts from the start, and the climb out of that structure is larger. On the free path HSE06 has only a point at the r²SCAN+rVV10 top, and is much lower there. Its own top may lie elsewhere on that path and be higher.", "r²SCAN+rVV10": 15.7, "PBEsol": 12.2, "LDA": 4.5, "HSE06": 10.4}, {"member": "HfO2", "note": "Its own record lists a doubt. In PET-MAD the free path passes through a structure 137 meV per formula unit below both polar states. The barrier that is given counts from the start, and the climb out of that structure is larger.", "r²SCAN+rVV10": 16.4, "r²SCAN": 17.5, "PBEsol": 16.6, "LDA": 17.5, "HSE06": 17.9}, {"member": "ZrO2", "note": "Its own record lists a doubt. In PET-MAD the free path passes through a structure 16 meV per formula unit below both polar states. The barrier that is given counts from the start, and the climb out of that structure is larger.", "r²SCAN+rVV10": 10.7, "r²SCAN": 9.4, "PBEsol": 8.6, "LDA": 6.1, "HSE06": 8.9}], "agreement": {"margin": 2.0, "all methods": {"on_each_member's_sign": {"agree": 3, "disagree": 0}, "on_each_pair's_order": {"agree": 1, "disagree": 0, "too_close_to_tell": 2}}, "PBEsol against r²SCAN+rVV10": {"on_each_member's_sign": {"agree": 3, "disagree": 0}, "on_each_pair's_order": {"agree": 2, "disagree": 0, "too_close_to_tell": 1}, "mean_difference": -1.8, "mean_absolute_difference_as_percent_of_the_mean_size": 13.6, "mean_absolute_difference_in_changes_between_members_as_percent_of_their_mean_size": 64.9}, "LDA against r²SCAN+rVV10": {"on_each_member's_sign": {"agree": 3, "disagree": 0}, "on_each_pair's_order": {"agree": 1, "disagree": 0, "too_close_to_tell": 2}, "mean_difference": -4.9, "mean_absolute_difference_as_percent_of_the_mean_size": 39.5, "mean_absolute_difference_in_changes_between_members_as_percent_of_their_mean_size": 215.8}, "HSE06 against r²SCAN+rVV10": {"on_each_member's_sign": {"agree": 3, "disagree": 0}, "on_each_pair's_order": {"agree": 1, "disagree": 0, "too_close_to_tell": 2}, "mean_difference": -1.87, "mean_absolute_difference_as_percent_of_the_mean_size": 20.1, "mean_absolute_difference_in_changes_between_members_as_percent_of_their_mean_size": 119.3}, "r²SCAN against r²SCAN+rVV10": {"on_each_member's_sign": {"agree": 2, "disagree": 0}, "on_each_pair's_order": {"agree": 1, "disagree": 0}, "mean_difference": -0.1, "mean_absolute_difference_as_percent_of_the_mean_size": 8.9, "mean_absolute_difference_in_changes_between_members_as_percent_of_their_mean_size": 42.1}}}, {"quantity": "the polarisation that reverses by the tetragonal structure, in μC/cm²", "methods_and_checks": ["DFT, from structures that the learned potential PET-MAD proposed. Each semilocal functional has its own relaxations, and any other method is a single point on those of r²SCAN+rVV10. A film is a bulk cell, strained from its own composition's stress-free polar phase. The nearest checks against measurements follow, for r²SCAN+rVV10. The polarisation by the tetragonal route, against spontaneous ones inferred from Y-doped HfO2 films: 12% off on 3 values (mark 20%). This met our marks. That polarisation, against √3 times the remanent one of (111) HfO2 films with Ce, Y or Zr: 2.1 times as large on 5 values (mark 20%); the changes are 46% off; 2 of 2 go the right way. This missed our marks. A remanent value counts only the part of a film that is polar and switches."], "members": [{"member": "Hf0.5Zr0.5O2", "r²SCAN+rVV10": 59.6, "r²SCAN": 58.1, "PBEsol": 59.8, "LDA": 61.4}, {"member": "HfO2", "r²SCAN+rVV10": 59.9, "r²SCAN": 58.3, "PBEsol": 60.0, "LDA": 61.9}, {"member": "ZrO2", "r²SCAN+rVV10": 59.6, "r²SCAN": 57.8, "PBEsol": 59.6, "LDA": 60.8}], "agreement": {"margin": 0.3, "all methods": {"on_each_member's_sign": {"agree": 3, "disagree": 0}, "on_each_pair's_order": {"agree": 0, "disagree": 0, "too_close_to_tell": 3}}, "r²SCAN against r²SCAN+rVV10": {"on_each_member's_sign": {"agree": 3, "disagree": 0}, "on_each_pair's_order": {"agree": 0, "disagree": 0, "too_close_to_tell": 3}, "mean_difference": -1.63, "mean_absolute_difference_as_percent_of_the_mean_size": 2.7, "mean_absolute_difference_in_changes_between_members_as_percent_of_their_mean_size": null}, "PBEsol against r²SCAN+rVV10": {"on_each_member's_sign": {"agree": 3, "disagree": 0}, "on_each_pair's_order": {"agree": 0, "disagree": 0, "too_close_to_tell": 3}, "mean_difference": 0.1, "mean_absolute_difference_as_percent_of_the_mean_size": 0.2, "mean_absolute_difference_in_changes_between_members_as_percent_of_their_mean_size": null}, "LDA against r²SCAN+rVV10": {"on_each_member's_sign": {"agree": 3, "disagree": 0}, "on_each_pair's_order": {"agree": 0, "disagree": 0, "too_close_to_tell": 3}, "mean_difference": 1.67, "mean_absolute_difference_as_percent_of_the_mean_size": 2.8, "mean_absolute_difference_in_changes_between_members_as_percent_of_their_mean_size": null}}}, {"quantity": "the polarisation that reverses across the cation planes, in μC/cm²", "methods_and_checks": ["DFT, from structures that the learned potential PET-MAD proposed. Each semilocal functional has its own relaxations, and any other method is a single point on those of r²SCAN+rVV10. A film is a bulk cell, strained from its own composition's stress-free polar phase. The nearest checks against measurements follow, for r²SCAN+rVV10. The polarisation by the tetragonal route, against spontaneous ones inferred from Y-doped HfO2 films: 12% off on 3 values (mark 20%). This met our marks. That polarisation, against √3 times the remanent one of (111) HfO2 films with Ce, Y or Zr: 2.1 times as large on 5 values (mark 20%); the changes are 46% off; 2 of 2 go the right way. This missed our marks. A remanent value counts only the part of a film that is polar and switches."], "members": [{"member": "Hf0.5Zr0.5O2", "r²SCAN+rVV10": 65.1, "r²SCAN": 66.0, "PBEsol": 65.2, "LDA": 65.6}, {"member": "HfO2", "r²SCAN+rVV10": 65.8, "r²SCAN": 66.8, "PBEsol": 65.8, "LDA": 66.0}, {"member": "ZrO2", "r²SCAN+rVV10": 64.1, "r²SCAN": 65.3, "PBEsol": 64.6, "LDA": 65.3}], "agreement": {"margin": 0.3, "all methods": {"on_each_member's_sign": {"agree": 3, "disagree": 0}, "on_each_pair's_order": {"agree": 2, "disagree": 0, "too_close_to_tell": 1}}, "r²SCAN against r²SCAN+rVV10": {"on_each_member's_sign": {"agree": 3, "disagree": 0}, "on_each_pair's_order": {"agree": 3, "disagree": 0}, "mean_difference": 1.03, "mean_absolute_difference_as_percent_of_the_mean_size": 1.6, "mean_absolute_difference_in_changes_between_members_as_percent_of_their_mean_size": 17.6}, "PBEsol against r²SCAN+rVV10": {"on_each_member's_sign": {"agree": 3, "disagree": 0}, "on_each_pair's_order": {"agree": 3, "disagree": 0}, "mean_difference": 0.2, "mean_absolute_difference_as_percent_of_the_mean_size": 0.3, "mean_absolute_difference_in_changes_between_members_as_percent_of_their_mean_size": 29.4}, "LDA against r²SCAN+rVV10": {"on_each_member's_sign": {"agree": 3, "disagree": 0}, "on_each_pair's_order": {"agree": 2, "disagree": 0, "too_close_to_tell": 1}, "mean_difference": 0.633, "mean_absolute_difference_as_percent_of_the_mean_size": 1.0, "mean_absolute_difference_in_changes_between_members_as_percent_of_their_mean_size": 58.8}}}]}